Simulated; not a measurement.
{"series": "Guests making the same hops into vacancies of amorphous W₅₀Si₂₀N₃₀, in which only the guest changes", "guest": "Rh", "host": "amorphous W₅₀Si₂₀N₃₀", "what": "One Rh atom on a site of W, hopping into a vacancy of that site's element beside it. A real glass needn't diffuse by vacancies, which can close up, above all when it's warm.", "method": "Plane-wave PAW DFT in our DFT code, in neutral cells at the host's own lattice, with a Gaussian smearing of 0.1 eV and no vibrational terms. r²SCAN relaxed the atoms to about 0.025 eV/Å, and ran climbing-image elastic bands to 0.06, at the one k-point (¼, ¼, ¼) and without the program's default test that a top has only one unstable direction. Its energies are single points with a search for lower electronic states, on a shifted 2×2×2 mesh, with a smooth cutoff centred on 510 eV, and are extrapolated to no smearing. PBEsol and RPBE have the same structures, scaled to the host's volume in that functional, with no relaxation or search of their own, so a very low barrier can come out negative. They start from r²SCAN's state, or for a foreign guest from V to Ni afresh, with a moment on it.", "search": "The learned potential PET-MAD-S 1.6 tried 24 random vacancies, each with up to three of its nearest like atoms. 24 stayed open at both ends of a hop with a barrier, and each took its easiest such hop. r²SCAN ran 12 of them for the host's own atom, and these are among those that it confirmed. So they aren't a fair sample of all its sites, and probably favour that atom over a guest. A guest starts from that atom's band. The potential also relaxed three bowed paths for it, and r²SCAN ran the lowest that went another way, if that was about as low. Other neighbours' hops, and the vacancy's way back round the guest, weren't tried.", "definitions": "The substitution energy is that of exchanging a host atom for the guest, with both elements as reservoirs. It and the binding count from any lower state to which the host relaxed once its atom was put back (host_settled_by_eV). A vacancy's formation energy is against its own element too. The binding is positive where the guest makes the vacancy cheaper to form. The barrier is the path's top over its start. The activation over the host's own atom is the guest's barrier, less that atom's on the same hop and less the binding. An element's reference is its crystal, relaxed in each functional: face-centred cubic Rh; body-centred cubic W. A rate is (kT/h) exp(−barrier/kT), with that prefactor assumed, for a guest that is already at the start. It ignores the hop back, and so is no rate of diffusion. Neighbours lie within 0.45 Å of the sum of the two covalent radii. Charges and volumes are Bader's, and are null where the program warned of unstable basins at or beside the guest, and for Be, whose charges proved erratic. Moments are Hirshfeld's, and in a host that is otherwise no magnet a small one on the cell alone may be an artefact. atoms_near lists those within 3.6 Å of the guest, by their x, y and z from it in Å. band is at the one k-point, and gives each image's distance of the guest from its start in Å, and its energy in eV. Of the other bands, an unfinished one was usually stopped as too high, so its top is no saddle, and one to no well ends under 0.05 eV below its top. band's_warnings are the program's own codes. estimated_change_at_a_relaxed_volume_eV comes from the pressures and the bulk modulus, and isn't included in any value.", "lab_check": "This sort of host hasn't been checked. In metallic glasses, changes between guests in the main method's mean activation over the host's own atom missed those in measured activation energies of diffusion by 105% of their size.", "known_errors": "Sites differ, and one guest's barriers in one host scatter by a median 60% of their mean. A missed path leaves a barrier too high. Twice as many bowed paths from another seed moved 48 barriers by a mean of 0.000 eV (0.0% of their mean size). Going from the one k-point to the mesh moved 1309 barriers of voids and vacancies by a mean of 0.05 eV (5% of their mean size), and a 3×3×3 mesh then moved 16 voids' barriers by a mean of 0.02 eV (1% of their mean size). VASP's r²SCAN, on the same structures, differed from 23 barriers by a mean of 0.005 eV (0.5% of their mean size). The test of a top's order left 13 voids' barriers unchanged, 12 of them in metallic glasses. Three more, in trial cells of nitrides, gave no comparison, as the repeat found a lower start. No larger cell was tried.", "note": "These cells have only 0.4 to 0.9 N beside each Si, against 2.2 to 3.2 in our W–Si–N glasses with more N. So fast a quench may leave too few Si–N bonds, and the effect on these values is untested.", "the_host": {"cells": "3 periodic cells with no surface, chosen from four or five for a low energy and no strong Bragg peak, though so small a cell can be partly ordered or demixed. Learned potentials quenched them from the melt (NEP89, under 1 GPa, at about 8 and 30 K/ps; PET-MAD-S 1.6 at about 200 K/ps), with springs to keep hot anions from pairing. The learned PET-MAD-S 1.6 annealed each briefly and kept whichever of 340 or more local disturbances, swaps of unlike atoms among them, lowered it, and r²SCAN relaxed it to about zero stress. Such a glass can still settle further, and a deposited film can be more porous, less pure or crystalline.", "atoms_in_a_cell": {"N": 33, "Si": 22, "W": 55}, "in_r²SCAN_without_spin": {"density_g_cm3": 13.04, "one_cell's_rough_bulk_modulus_GPa": 250, "states_at_the_Fermi_level_per_eV_and_atom": 0.35, "mean_Bader_charges_e": {"N": -1.6, "Si": 0.22, "W": 0.87}}}, "over_the_hops": {"on_W_sites": {"substitution_energy_eV": {"count": 4, "mean": {"r²SCAN": 0.15, "PBEsol": 0.34, "RPBE": 0.13}, "r²SCAN's_range": [-0.6, 0.72], "r²SCAN's_standard_error": 0.28, "methods'_agreement_beyond_0.05_eV": {"on_each_member's_sign": {"agree": 3, "disagree": 0, "too_close_to_tell": 1}, "on_each_pair's_order": {"agree": 6, "disagree": 0}}}, "activation_over_the_host's_own_atom_eV": {"count": 3, "mean": {"r²SCAN": -0.95, "PBEsol": -1.04, "RPBE": -0.91}, "r²SCAN's_range": [-1.2, -0.65], "r²SCAN's_standard_error": 0.16, "methods'_agreement_beyond_0.05_eV": {"on_each_member's_sign": {"agree": 3, "disagree": 0}, "on_each_pair's_order": {"agree": 3, "disagree": 0}}}}}, "hops": [{"hop": 1, "cell": 1, "between_sites_of": "W", "substitution_energy_eV": {"r²SCAN": 0.41, "PBEsol": 0.65, "RPBE": 0.37}, "activation_over_the_host's_own_atom_eV": {"r²SCAN": -0.99, "PBEsol": -1.09, "RPBE": -0.97}, "barrier_of_the_host's_own_atom_eV": {"r²SCAN": 0.62, "PBEsol": 0.72, "RPBE": 0.6}, "vacancy's_formation_energy_with_no_guest_eV": {"r²SCAN": 0.87, "PBEsol": 1.11, "RPBE": 0.58}, "in_r²SCAN": {"with_no_vacancy": {"distance_from_the_site_Å": 0.5, "neighbours": {"N": {"count": 4, "shortest_Å": 2.07, "mean_Å": 2.32}, "Si": {"count": 3, "shortest_Å": 2.44, "mean_Å": 2.75}, "W": {"count": 5, "shortest_Å": 2.62, "mean_Å": 2.92}}, "charge_e": -0.05, "volume_Å³": 15.6, "moment_μB": 0.0}, "at_the_start": {"neighbours": {"N": {"count": 4, "shortest_Å": 2.15, "mean_Å": 2.25}, "Si": {"count": 3, "shortest_Å": 2.4, "mean_Å": 2.74}, "W": {"count": 4, "shortest_Å": 2.76, "mean_Å": 3.03}}, "charge_e": 0.18, "volume_Å³": 16.9, "moment_μB": 0.0}, "at_the_top": {"neighbours": {"N": {"count": 2, "shortest_Å": 2.03, "mean_Å": 2.1}, "W": {"count": 5, "shortest_Å": 2.66, "mean_Å": 2.97}}, "charge_e": 0.18, "volume_Å³": 18.7, "moment_μB": 0.0, "atoms_near": "N 1.64 -1.10 0.50; N -1.24 0.08 -1.77; N -0.42 2.02 1.66; W -2.62 -0.31 -0.30; W -0.88 -1.93 -1.98; W -1.41 2.09 -1.67; N 0.10 -3.03 -0.47; W 1.93 -0.55 2.39; W -1.39 -2.67 0.86; Si 3.05 -0.99 -0.50; N -2.83 0.40 1.61; N 3.00 0.59 -1.29; N 0.43 2.27 -2.52; W 1.66 2.39 1.95; W 1.33 -3.04 1.28; Si 1.62 -0.99 -3.01"}, "moving_most_across_the_top": "the guest", "at_the_end": {"neighbours": {"N": {"count": 3, "shortest_Å": 2.11, "mean_Å": 2.13}, "W": {"count": 7, "shortest_Å": 2.71, "mean_Å": 3.08}}, "charge_e": 0.26, "volume_Å³": 17.2, "moment_μB": 0.0}, "jump_Å": 2.76, "neighbours_left_behind": 10, "other_atoms_that_moved_over_1_Å": [], "band": [[0.0, 0.0], [0.5, 0.18], [1.2, 0.16], [1.6, 0.28], [1.9, -0.22], [2.2, -0.12], [2.8, -0.31]], "other_bands'_tops_eV": ["0.48"], "moved_with_spin": false, "rise_in_the_cell's_pressure_from_start_to_top_GPa": -0.35, "estimated_change_at_a_relaxed_volume_eV": {"barrier": 0.0}}}, {"hop": 2, "cell": 2, "between_sites_of": "W", "substitution_energy_eV": {"r²SCAN": 0.08, "PBEsol": 0.2, "RPBE": 0.03}, "activation_over_the_host's_own_atom_eV": {"r²SCAN": -0.65, "PBEsol": -0.65, "RPBE": -0.6}, "barrier_of_the_host's_own_atom_eV": {"r²SCAN": 2.16, "PBEsol": 1.92, "RPBE": 2.09}, "vacancy's_formation_energy_with_no_guest_eV": {"r²SCAN": 1.07, "PBEsol": 1.34, "RPBE": 0.92}, "in_r²SCAN": {"with_no_vacancy": {"distance_from_the_site_Å": 0.3, "neighbours": {"N": {"count": 1, "shortest_Å": 2.04, "mean_Å": 2.04}, "Si": {"count": 3, "shortest_Å": 2.41, "mean_Å": 2.5}, "W": {"count": 8, "shortest_Å": 2.68, "mean_Å": 3.01}}, "charge_e": -0.6, "volume_Å³": 16.5, "moment_μB": 0.0}, "at_the_start": {"neighbours": {"N": {"count": 1, "shortest_Å": 2.13, "mean_Å": 2.13}, "Si": {"count": 3, "shortest_Å": 2.43, "mean_Å": 2.47}, "W": {"count": 8, "shortest_Å": 2.67, "mean_Å": 3.05}}, "charge_e": -0.6, "volume_Å³": 17.0, "moment_μB": 0.0, "atoms_near": "N 1.93 0.88 -0.25; Si -0.36 -0.80 -2.27; Si -0.86 -2.28 0.34; Si -2.01 1.13 1.00; W 1.42 -1.49 1.71; W -2.50 -0.57 -0.85; W 0.03 1.14 2.69; W 1.39 -2.28 -1.25; W 1.43 2.79 0.04; W -1.98 -0.85 2.35; Si -0.87 3.14 0.80; Si 2.74 0.78 -1.79; W 2.80 0.95 1.73; W -2.08 2.42 -1.29; N 2.76 -1.01 -1.93"}, "at_the_top": {"neighbours": {"N": {"count": 2, "shortest_Å": 2.17, "mean_Å": 2.36}, "Si": {"count": 2, "shortest_Å": 2.38, "mean_Å": 2.42}, "W": {"count": 7, "shortest_Å": 2.87, "mean_Å": 3.06}}, "charge_e": -0.32, "volume_Å³": 17.4, "moment_μB": 0.0, "atoms_near": "N -1.86 0.39 -1.04; Si -0.66 -2.28 -0.01; Si 2.33 -0.66 0.49; N 1.50 -0.39 2.04; N 0.68 -0.40 -2.67; W -2.50 1.19 0.77; W -1.28 -0.92 -2.50; W 1.22 1.63 2.15; W 1.29 -2.13 -1.63; W -0.46 3.00 0.45; W 2.32 0.67 -1.96; N 2.32 -2.44 0.26; W -2.76 -1.70 1.17"}, "moving_most_across_the_top": "the guest", "at_the_end": {"neighbours": {"N": {"count": 2, "shortest_Å": 2.01, "mean_Å": 2.17}, "Si": {"count": 2, "shortest_Å": 2.37, "mean_Å": 2.46}, "W": {"count": 7, "shortest_Å": 2.78, "mean_Å": 3.01}}, "charge_e": -0.37, "volume_Å³": 17.0, "moment_μB": 0.0}, "jump_Å": 2.83, "neighbours_left_behind": 9, "other_atoms_that_moved_over_1_Å": [], "band": [[0.0, 0.0], [0.1, 0.2], [0.8, 0.87], [1.3, 1.31], [1.9, 1.53], [2.4, 1.94], [2.9, 1.58], [3.3, 1.51], [2.8, 1.58]], "band's_warnings": ["neb_end_point"], "moved_with_spin": false, "rise_in_the_cell's_pressure_from_start_to_top_GPa": -0.97, "estimated_change_at_a_relaxed_volume_eV": {"barrier": -0.05}}}, {"hop": 3, "cell": 2, "between_sites_of": "W", "no_binding": "Beside the vacancy the guest led to an arrangement that is lower for the host's own atom too, and that gain would count as binding.", "doubts": ["Some of these results are doubtful; see the notes after them."], "substitution_energy_eV": {"r²SCAN": 0.72, "PBEsol": 0.89, "RPBE": 0.63}, "barrier_of_the_host's_own_atom_eV": {"r²SCAN": 0.49, "PBEsol": 0.6, "RPBE": 0.44}, "in_r²SCAN": {"with_no_vacancy": {"distance_from_the_site_Å": 0.8, "neighbours": {"N": {"count": 3, "shortest_Å": 1.98, "mean_Å": 2.11}, "W": {"count": 7, "shortest_Å": 2.6, "mean_Å": 2.99}}, "charge_e": 0.18, "volume_Å³": 15.9, "moment_μB": 0.0}, "at_the_start": {"neighbours": {"N": {"count": 2, "shortest_Å": 1.99, "mean_Å": 2.01}, "Si": {"count": 1, "shortest_Å": 2.28, "mean_Å": 2.28}, "W": {"count": 6, "shortest_Å": 2.69, "mean_Å": 3.04}}, "charge_e": -0.08, "volume_Å³": 17.1, "moment_μB": 0.0, "atoms_near": "N 1.57 -1.15 -0.40; N -1.37 1.48 -0.08; Si 0.94 1.09 1.76; N -1.47 -2.04 -0.82; W -1.68 0.99 1.85; W 0.53 -2.67 -0.40; N -0.15 0.39 -2.86; W -1.65 -2.03 1.27; W -0.16 3.10 0.38; W -1.35 -1.22 -2.72; N 0.52 -2.38 -2.43; W 1.37 1.67 -2.75"}, "at_the_top": {"neighbours": {"N": {"count": 2, "shortest_Å": 1.99, "mean_Å": 2.01}, "Si": {"count": 1, "shortest_Å": 2.28, "mean_Å": 2.28}, "W": {"count": 6, "shortest_Å": 2.68, "mean_Å": 3.03}}, "charge_e": -0.12, "volume_Å³": 16.9, "moment_μB": 0.0}, "moving_most_across_the_top": "Si, 2.3 Å from the guest", "at_the_end": {"neighbours": {"N": {"count": 2, "shortest_Å": 2.07, "mean_Å": 2.13}, "Si": {"count": 1, "shortest_Å": 2.34, "mean_Å": 2.34}, "W": {"count": 8, "shortest_Å": 2.53, "mean_Å": 2.94}}, "charge_e": -0.53, "volume_Å³": 17.5, "moment_μB": 0.0}, "jump_Å": 2.18, "neighbours_left_behind": 4, "other_atoms_that_moved_over_1_Å": [], "band": [[0.0, 0.0], [0.1, 0.22], [0.1, -0.18], [0.2, -0.13], [0.7, 0.05], [1.4, -0.45], [1.9, -0.57], [1.9, -0.34], [2.0, -0.29], [2.1, 0.07], [2.2, -0.03]], "band's_warnings": ["neb_end_point"], "other_bands'_tops_eV": ["0.33"], "moved_with_spin": false, "rise_in_the_cell's_pressure_from_start_to_top_GPa": -0.29, "estimated_change_at_a_relaxed_volume_eV": {"barrier": 0.0}}, "notes_on_the_results": {"doubts": ["The motion across the top is chiefly that of other atoms, so the barrier of the hopping atom's own step may differ.", "Between its ends the band dips 0.5 eV below both, so the barrier isn't that of leaving the lowest state on the way.", "At the start, a host atom lies over 1 Å from its place in the hop of the host's own atom."]}}, {"hop": 4, "cell": 3, "between_sites_of": "W", "substitution_energy_eV": {"r²SCAN": -0.6, "PBEsol": -0.4, "RPBE": -0.52}, "activation_over_the_host's_own_atom_eV": {"r²SCAN": -1.2, "PBEsol": -1.38, "RPBE": -1.17}, "barrier_of_the_host's_own_atom_eV": {"r²SCAN": 1.58, "PBEsol": 1.82, "RPBE": 1.44}, "vacancy's_formation_energy_with_no_guest_eV": {"PBEsol": 1.72, "RPBE": 1.43}, "in_r²SCAN": {"with_no_vacancy": {"distance_from_the_site_Å": 0.4, "neighbours": {"N": {"count": 1, "shortest_Å": 2.07, "mean_Å": 2.07}, "Si": {"count": 3, "shortest_Å": 2.35, "mean_Å": 2.39}, "W": {"count": 7, "shortest_Å": 2.81, "mean_Å": 3.06}}, "charge_e": -0.55, "volume_Å³": 16.9, "moment_μB": 0.0}, "at_the_start": {"neighbours": {"N": {"count": 1, "shortest_Å": 2.1, "mean_Å": 2.1}, "Si": {"count": 3, "shortest_Å": 2.36, "mean_Å": 2.41}, "W": {"count": 7, "shortest_Å": 2.86, "mean_Å": 3.08}}, "charge_e": -0.54, "volume_Å³": 17.3, "moment_μB": 0.0}, "at_the_top": {"neighbours": {"Si": {"count": 3, "shortest_Å": 2.33, "mean_Å": 2.43}, "W": {"count": 7, "shortest_Å": 2.76, "mean_Å": 3.16}}, "charge_e": -0.74, "volume_Å³": 19.7, "moment_μB": 0.0}, "moving_most_across_the_top": "the guest", "at_the_end": {"neighbours": {"N": {"count": 1, "shortest_Å": 2.39, "mean_Å": 2.39}, "Si": {"count": 2, "shortest_Å": 2.27, "mean_Å": 2.43}, "W": {"count": 9, "shortest_Å": 2.67, "mean_Å": 3.0}}, "charge_e": -0.77, "volume_Å³": 18.2, "moment_μB": 0.0}, "jump_Å": 2.71, "neighbours_left_behind": 6, "other_atoms_that_moved_over_1_Å": [], "band": [[0.0, 0.0], [0.0, -0.02], [0.2, 0.12], [0.5, 0.27], [0.9, 0.38], [1.4, 0.31], [1.7, 0.22], [1.9, 0.3], [2.2, 0.07], [2.5, -0.27], [2.7, -0.38]], "band's_warnings": ["neb_end_point"], "moved_with_spin": false, "rise_in_the_cell's_pressure_from_start_to_top_GPa": -0.11, "estimated_change_at_a_relaxed_volume_eV": {"barrier": 0.0}}}], "run_times": ["r²SCAN relaxations and elastic bands in our DFT code, for a hop into a vacancy, 4 runs (109 atoms): 31 to 70 s each on one H200.", "searches for lower electronic states, and single points in r²SCAN, PBEsol and RPBE, in our DFT code, 8 runs (109 to 110 atoms): 710 to 2,543 s each on 16 vCPUs (AMD EPYC, Intel Xeon).", "a search for paths on the learned potential PET-MAD-S 1.6, 4 runs (109 atoms): 666 to 1,012 s each on 4 vCPUs (AMD EPYC).", "r²SCAN relaxations and elastic bands in our DFT code, for a hop into a vacancy, 4 runs (109 atoms): 621 to 1,349 s each on 16 vCPUs (AMD EPYC, Intel Xeon).", "searches for lower electronic states, and single points in r²SCAN, PBEsol and RPBE, in our DFT code, 7 runs (109 to 110 atoms): 29 to 109 s each on one H200.", "r²SCAN relaxations in our DFT code, of a guest on the host's site, 4 runs (110 atoms): 179 to 319 s each on 8 vCPUs (AMD EPYC).", "r²SCAN relaxation of an element's crystal in our DFT code, 2 runs (1 atoms): 9 s each on 8 vCPUs (AMD EPYC).", "PBEsol relaxation of an element's crystal in our DFT code, 2 runs (1 atoms): 7 s each on 8 vCPUs (AMD EPYC).", "RPBE relaxation of an element's crystal in our DFT code, 2 runs (1 atoms): 8 to 9 s each on 8 vCPUs (AMD EPYC)."]}